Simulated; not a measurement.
{"formula": "BaMnSbF", "space_group": "P4/nmm", "property": "lattice thermal conductivity", "of": {"temperature_K": 300}, "method": {"name": "the phonons' Boltzmann equation with three-phonon, four-phonon and isotope scattering but none by spins, and wave-like tunnelling between branches, on forces from r²SCAN+rVV10", "program": "The DFT code, phono3py 4.13 and FourPhonon 1.3, with our own scripts for the force constants", "known_error": "In our test of r²SCAN near 300 K on 44 crystals that are bonded in three dimensions, it lay typically 13% above single crystals' measured values and 50% above polycrystals', and one in ten was off by a factor of 2. None of those was a metal or a magnet, or held hydrogen."}, "notes": ["The crystal is taken as perfectly ordered, and any mixing of its elements on one kind of site, as in a solid solution, would usually lower the conductivity, and greatly if their masses differ widely.", "The conductivity is a mean over directions, for the perfect lattice as it is at 0 K, whether or not that survives to this temperature.", "The force constants were fitted to the forces in 90 randomly displaced supercells, with Born charges found by perturbation theory with PBEsol+U, on the crystal as relaxed in that, with a U of 3.9 eV on Mn.", "The forces are those of the antiferromagnetic state that was calculated, at 0 K. Heat that the spins carry is left out, and so is their scattering of phonons. That scattering would lower the lattice's part, above all where the spins are disordered. In our test at 300 K, MnF₂, MnO and MnTe, and NiO and Fe₂O₃ with a U, came out at 0.7 to 1.4 times their measured conductivities, but Cr₂O₃ at 3.4 times.", "The strongest bonds set the cubic forces' share, which says little of a loosely held atom.", "The carriers' medians are weighted by the heat that each mode carries, and that of the free path needn't be the product of the other two. These medians follow whichever modes still carry the heat, so more scattering can raise them.", "Branches are counted from the lowest at each wavevector.", "The phonons' mesh has 1,183 wavevectors, and a listed mode's share of the heat is that of all its equivalent wavevectors together. The modes nearest Γ also stand for the longer waves that the mesh misses, so their shares, and those of the lowest frequencies, depend on the mesh.", "Tunnelling between branches is in the conductivity, and is left out of the shares of the heat and of the medians.", "The grains' walls are taken to scatter every phonon. The values by axis within one grain have the bulk crystal's tunnelling.", "The heat capacity and the diffusivity too are the vibrations' alone.", "Wavevectors q are in the reciprocal axes of the conventional cell.", "The values leave out spin–orbit coupling.", "The remaining notes are on the crystal's structure and ground state.", "Without a U, the gap in r²SCAN+rVV10 of a compound with moments on an open d shell can be several times too narrow.", "With spin–orbit coupling a gap in r²SCAN+rVV10 is usually too narrow, so it needn't be nearer the real one than the gap without.", "r²SCAN+rVV10 can choose the wrong magnetic order, or give one to a crystal that really has none."], "values": {"conductivity_W_per_m_K": 5.8, "conductivity_by_axis_W_per_m_K": {"a": 6.4, "b": 6.4, "c": 4.8}, "isotopically_pure_conductivity_W_per_m_K": 5.9, "conductivity_in_100_nm_grains_W_per_m_K": 3.9, "conductivity_by_axis_within_one_100_nm_grain_W_per_m_K": {"a": 4.2, "b": 4.2, "c": 3.1}, "frequency_below_which_heat_is_carried_in_100_nm_grains_cm-1": {"50%": 60, "90%": 109}, "percent_of_heat_by_the_lowest_three_branches_in_100_nm_grains": 57, "lattice_thermal_diffusivity_mm2_per_s": 3.6, "isochoric_heat_capacity_MJ_per_m3_K": 1.63, "heat_carriers": {"median_free_path_nm": 31, "median_speed_km_per_s": 2.0, "median_lifetime_ps": 14, "percent_of_heat_capacity_that_carries_half_the_heat": 2.6}, "frequency_below_which_heat_is_carried_cm-1": {"50%": 49, "90%": 91}, "percent_of_heat_by_frequency_cm-1": {"0 to 20": 10, "20 to 40": 29, "40 to 60": 24, "60 to 80": 21, "80 to 100": 7, "100 to 120": 3, "120 to 140": 1, "over 140": 5}, "percent_of_heat_by_branch": {"1": 23, "2": 20, "3": 25, "4": 8, "5": 6, "6": 3, "7 to 24": 14}, "modes_that_carry_the_most_heat": [{"branch": 3, "at": "q = (1/13, 0, 0)", "equivalent_wavevectors": 4, "frequency_cm-1": 23, "speed_km_per_s": 4.0, "lifetime_ps": 120, "percent_of_heat": 4.7}, {"branch": 1, "at": "q = (1/13, 0, 1/7)", "equivalent_wavevectors": 8, "frequency_cm-1": 14, "speed_km_per_s": 1.9, "lifetime_ps": 190, "percent_of_heat": 2.7}, {"branch": 2, "at": "q = (1/13, 1/13, 0)", "equivalent_wavevectors": 4, "frequency_cm-1": 21, "speed_km_per_s": 2.4, "lifetime_ps": 220, "percent_of_heat": 2.7}, {"branch": 3, "at": "q = (0, 0, 1/7)", "equivalent_wavevectors": 2, "frequency_cm-1": 15, "speed_km_per_s": 3.1, "lifetime_ps": 240, "percent_of_heat": 2.2}, {"branch": 3, "at": "q = (1/13, 0, 1/7)", "equivalent_wavevectors": 8, "frequency_cm-1": 31, "speed_km_per_s": 4.0, "lifetime_ps": 31, "percent_of_heat": 1.9}, {"branch": 1, "at": "q = (1/13, 0, 2/7)", "equivalent_wavevectors": 8, "frequency_cm-1": 20, "speed_km_per_s": 2.0, "lifetime_ps": 98, "percent_of_heat": 1.3}, {"branch": 3, "at": "q = (1/13, 1/13, 0)", "equivalent_wavevectors": 4, "frequency_cm-1": 31, "speed_km_per_s": 3.7, "lifetime_ps": 45, "percent_of_heat": 1.3}, {"branch": 1, "at": "q = (1/13, 0, 0)", "equivalent_wavevectors": 4, "frequency_cm-1": 12, "speed_km_per_s": 2.1, "lifetime_ps": 110, "percent_of_heat": 1.2}], "heat_capacity_weighted_anharmonic_linewidth_percent_of_frequency": 1.2, "cubic_forces_at_classical_thermal_displacements_percent_of_harmonic": 22, "four_phonon_percent_of_heat_carrying_phonons_scattering": 7, "tunnelling_percent_of_conductivity": 1}, "structure": {"origin_choice": 2, "cell": {"a": 4.459, "c": 9.727}, "sites": [["Ba", "2c", 0.25, 0.25, 0.3535], ["Mn", "2a", 0.75, 0.25, 0], ["Sb", "2c", 0.25, 0.25, 0.8338], ["F", "2b", 0.75, 0.25, 0.5]], "relaxed_in": "r²SCAN+rVV10", "starting_structure": "a calculated one from the Materials Project"}, "ground_state": {"method": "r²SCAN+rVV10", "program": "dft", "energy_above_hull_meV_per_atom": 0, "magnetic_order": "antiferromagnetic"}, "notes_on_the_results": {"notes": ["The conductivity would be 9% higher without four-phonon scattering, and 4% lower in the relaxation-time approximation.", "Our own correction for the longest sound waves, which phono3py's mesh samples poorly, gives 9% of the conductivity.", "By the fitted force constants, the lowest optical mode at Γ is 71 cm⁻¹, moving the atoms mostly perpendicular to c, with 47% of its kinetic energy on Ba, 28% on Sb and 19% on Mn; and the lowest mode of the waves that double the cell, at Z, is 41 cm⁻¹, moving the atoms mostly perpendicular to c, with 60% of its kinetic energy on Sb and 30% on Mn.", "A separate calculation of its harmonic spectrum, by frozen waves, found no imaginary mode at its own wavevectors."]}, "run_times": {"this_property": ["Drawing of randomly displaced supercells: 1 s on 4 vCPUs (AMD EPYC).", "r²SCAN+rVV10 single point, 94 runs (spin-polarised): from 11 s (32 atoms, 2×2×2 k-mesh) to 49 s (40 atoms, 3×3×3 k-mesh) on 16 vCPUs (AMD EPYC), summing to 30 min.", "PBEsol+U single point, 2 runs (8 atoms, spin-polarised): 10 s (75 k-points) and 23 s (196 k-points) on 4 vCPUs (AMD EPYC).", "PBEsol+U relaxation (8 atoms, 75 k-points, spin-polarised, 5 steps): 23 s on 4 vCPUs (AMD EPYC).", "PBEsol+U single point with band energies, 2 runs (8 atoms, 196 k-points, spin-polarised): 20 s (bands at 3 k-points) and 38 s (bands at 58 k-points) on 4 vCPUs (AMD EPYC).", "PBEsol+U DFPT permittivity and Born charges with their ground state (8 atoms, 128 k-points, 128-point k-mesh for the field's response in a reduced basis, 576-point k-mesh for the sum of the electric susceptibility, spin-polarised): 2.4 min on 16 vCPUs (AMD EPYC).", "phono3py and FourPhonon, phonon Boltzmann transport with three-phonon scattering and randomly sampled four-phonon processes, after a fit of force constants to given forces (8 atoms, 1,183 three-phonon q-points): 3.8 min on 16 vCPUs (AMD EPYC).", "Together these used 9.7 vCPU-hours."]}}